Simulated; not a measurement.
{"series": "Al(N(CH3)2)3* + CuCl* → Al(N(CH3)2)3Cl* + Cu*, on the clean faces of conductors", "what_changes": "the face", "about": "These values are gathered from the members' own records, and the series may have further members that aren't given here. A pair of members is compared in the methods that have both. The methods disagree on it if two put it in opposite orders, each by more than any stated margin, and it's otherwise too close to tell if one is within that margin. Signs are counted likewise. A percentage is null where the mean size is within the margin. Agreement between methods doesn't show that they're right.", "quantities": [{"quantity": "the reaction's energy, in eV", "methods_and_checks": ["Plane-wave PAW DFT. rev-vdW-DF2 made the structures and vibrations, from starts that learned potentials proposed, and r²SCAN+rVV10, optB88-vdW and RPBE are single points on those structures. optB88-vdW is close kin to rev-vdW-DF2, so their agreement shows little, and RPBE has no dispersion, so it binds large fragments too weakly. A star marks what is adsorbed. Each fragment is alone in its cell on a clean face, where a film that grows is crowded and rough. Energies are electronic, with no zero-point energy unless they say so. Against 9 binding energies of H, O and small molecules on Ru, Rh and Ir, derived from measurements, the mean absolute error was 0.33 eV (29% of the mean size) in rev-vdW-DF2, 0.49 (43%) in r²SCAN+rVV10, 0.33 (29%) in optB88-vdW and 0.29 (25%) in RPBE. In rev-vdW-DF2, all of them were too strong. RPBE's error is mostly that of NH₃ and two alkanes, which it binds too weakly or not at all. In rev-vdW-DF2, 7 differences between them of over 0.2 eV (0.61 on average) were 25% off, and 100% had the right sign. So rev-vdW-DF2 missed our pass mark (0.2 eV and 25%, with differences under 50% off and 85% right in sign). Trends between faces are barely tested. No measured case had a halogen, a precursor or a large ligand, or was on Mo or a compound. In all 26 whole reactions that were checked against tabulated enthalpies (of metal halides, carbonyls and RuO₄), all four methods put the way from the gaseous precursor to the film too far uphill, by a mean 1.6 to 1.9 eV a molecule (47% to 57% of the mean size). Their spread doesn't show this error, and how it's shared among the steps is unknown."], "members": [{"member": "η₂-CuAl(001)", "rev-vdW-DF2": -0.04, "r²SCAN+rVV10": 0.03, "optB88-vdW": -0.1, "RPBE": 0.4}, {"member": "θ-CuAl₂(001)", "note": "Cu* moves distant atoms of the slab by up to 0.63 Å, so its energy may include a change of the face itself.", "rev-vdW-DF2": -0.33, "r²SCAN+rVV10": -0.47, "optB88-vdW": -0.38, "RPBE": 0.13}, {"member": "θ-CuAl₂(101)", "note": "Al(N(CH3)2)3Cl* moves an atom of the slab by 0.77 Å, so it doesn't simply lie on the face as that was cut.", "rev-vdW-DF2": -0.14, "r²SCAN+rVV10": -0.08, "optB88-vdW": -0.16, "RPBE": 0.16}], "agreement": {"margin": 0.05, "all methods but RPBE": {"on_each_member's_sign": {"agree": 2, "disagree": 0, "too_close_to_tell": 1}, "on_each_pair's_order": {"agree": 3, "disagree": 0}}, "all methods": {"on_each_member's_sign": {"agree": 0, "disagree": 3}, "on_each_pair's_order": {"agree": 2, "disagree": 0, "too_close_to_tell": 1}}, "r²SCAN+rVV10 against rev-vdW-DF2": {"on_each_member's_sign": {"agree": 2, "disagree": 0, "too_close_to_tell": 1}, "on_each_pair's_order": {"agree": 3, "disagree": 0}, "mean_difference": -0.00333, "mean_absolute_difference_as_percent_of_the_mean_size": 52.9, "mean_absolute_difference_in_changes_between_members_as_percent_of_their_mean_size": 72.4}, "optB88-vdW against rev-vdW-DF2": {"on_each_member's_sign": {"agree": 2, "disagree": 0, "too_close_to_tell": 1}, "on_each_pair's_order": {"agree": 3, "disagree": 0}, "mean_difference": -0.0433, "mean_absolute_difference_as_percent_of_the_mean_size": 25.5, "mean_absolute_difference_in_changes_between_members_as_percent_of_their_mean_size": 13.8}, "RPBE against rev-vdW-DF2": {"on_each_member's_sign": {"agree": 0, "disagree": 2, "too_close_to_tell": 1}, "on_each_pair's_order": {"agree": 2, "disagree": 0, "too_close_to_tell": 1}, "mean_difference": 0.4, "mean_absolute_difference_as_percent_of_the_mean_size": 235.3, "mean_absolute_difference_in_changes_between_members_as_percent_of_their_mean_size": 55.2}}}, {"quantity": "the barrier, as the rise from the reactants to the highest of them, the top and the products, in eV", "methods_and_checks": ["Plane-wave PAW DFT. rev-vdW-DF2 made the structures and vibrations, from starts that learned potentials proposed, and r²SCAN+rVV10, optB88-vdW and RPBE are single points on those structures. optB88-vdW is close kin to rev-vdW-DF2, so their agreement shows little, and RPBE has no dispersion, so it binds large fragments too weakly. A star marks what is adsorbed. Each fragment is alone in its cell on a clean face, where a film that grows is crowded and rough. Energies are electronic, with no zero-point energy unless they say so. Against 15 barriers of small molecules on Ru, Rh, Ir and NiAl, derived from measurements (three are those of functionals that match molecular beams, one of them RPBE), the mean absolute error was 0.41 eV (46% of the mean size) in rev-vdW-DF2, 0.50 (55%) in r²SCAN+rVV10, 0.35 (39%) in optB88-vdW and 0.16 (18%) in RPBE. On average rev-vdW-DF2 put the 7 from the gas 0.56 eV (77%) too low, the 5 splittings on the surface 0.29 eV (31%) too low and the 3 recombinations 0.28 eV (22%) too high. In rev-vdW-DF2, 29 differences between them of over 0.2 eV (0.87 on average) were 58% off, and 86% had the right sign. So rev-vdW-DF2 missed our pass mark (0.2 eV and 25%, with differences under 50% off and 85% right in sign). RPBE met it. Trends between faces are barely tested. No measured case had a halogen, a precursor or a large ligand, or was on Mo or a silicide. In all 26 whole reactions that were checked against tabulated enthalpies (of metal halides, carbonyls and RuO₄), all four methods put the way from the gaseous precursor to the film too far uphill, by a mean 1.6 to 1.9 eV a molecule (47% to 57% of the mean size). Their spread doesn't show this error, and how it's shared among the steps is unknown."], "members": [{"member": "η₂-CuAl(001)", "rev-vdW-DF2": 1.03, "r²SCAN+rVV10": 1.22, "optB88-vdW": 0.98, "RPBE": 1.22}, {"member": "θ-CuAl₂(001)", "note": "Cu* moves distant atoms of the slab by up to 0.63 Å, so its energy may include a change of the face itself. The top moves an atom of the slab by 1.26 Å, so it doesn't simply lie on the face as that was cut.", "rev-vdW-DF2": 0.8, "r²SCAN+rVV10": 0.77, "optB88-vdW": 0.77, "RPBE": 0.99}, {"member": "θ-CuAl₂(101)", "note": "Al(N(CH3)2)3Cl* moves an atom of the slab by 0.77 Å, so it doesn't simply lie on the face as that was cut. The top moves an atom of the slab by 0.94 Å, so it doesn't simply lie on the face as that was cut.", "rev-vdW-DF2": 1.18, "r²SCAN+rVV10": 1.35, "optB88-vdW": 1.18, "RPBE": 1.26}], "agreement": {"margin": 0.05, "all methods but RPBE": {"on_each_member's_sign": {"agree": 3, "disagree": 0}, "on_each_pair's_order": {"agree": 3, "disagree": 0}}, "all methods": {"on_each_member's_sign": {"agree": 3, "disagree": 0}, "on_each_pair's_order": {"agree": 2, "disagree": 0, "too_close_to_tell": 1}}, "r²SCAN+rVV10 against rev-vdW-DF2": {"on_each_member's_sign": {"agree": 3, "disagree": 0}, "on_each_pair's_order": {"agree": 3, "disagree": 0}, "mean_difference": 0.11, "mean_absolute_difference_as_percent_of_the_mean_size": 13.0, "mean_absolute_difference_in_changes_between_members_as_percent_of_their_mean_size": 57.9}, "optB88-vdW against rev-vdW-DF2": {"on_each_member's_sign": {"agree": 3, "disagree": 0}, "on_each_pair's_order": {"agree": 3, "disagree": 0}, "mean_difference": -0.0267, "mean_absolute_difference_as_percent_of_the_mean_size": 2.7, "mean_absolute_difference_in_changes_between_members_as_percent_of_their_mean_size": 13.2}, "RPBE against rev-vdW-DF2": {"on_each_member's_sign": {"agree": 3, "disagree": 0}, "on_each_pair's_order": {"agree": 2, "disagree": 0, "too_close_to_tell": 1}, "mean_difference": 0.153, "mean_absolute_difference_as_percent_of_the_mean_size": 15.3, "mean_absolute_difference_in_changes_between_members_as_percent_of_their_mean_size": 28.9}}}]}